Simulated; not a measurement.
{"formula": "NiMnTi2O6", "space_group": "R3", "property": "refractive index and optical absorption", "method": {"name": "r²SCAN+U by independent particles, moved to HSE06's gap, without excitons, local fields, phonons or spin–orbit coupling", "program": "dft", "known_error": "We have no test on magnets, and in our tests on 54 other crystals with direct gaps over 1.2 eV, it missed the refractive index measured below the gap by 3% on average."}, "notes": ["In a magnet one shift for all transitions is crude, and those within an ion's own shell, which colour many such crystals, are missing.", "The onsets share the error of HSE06's gap. In our tests on 44 magnetic insulators of 3d metals, HSE06 missed the measured gap, mostly an edge of absorption, by 0.7 eV on average, and was usually too wide.", "The remaining notes are on the crystal's structure and ground state.", "In our tests on oxides, the gap in r²SCAN with a U missed measured ones by 0.5 eV on average, and was about as often too wide as too narrow.", "r²SCAN+U can choose the wrong magnetic order, or give one to a crystal that really has none."], "values": {"refractive_index_at_long_wavelengths": 2.26, "electronic_permittivity": 5.1, "refractive_index_at_589_nm": 2.36, "refractive_index_at_589_nm_by_polarisation": {"across c": 2.4, "along c": 2.27}, "birefringence_at_long_wavelengths": 0.121, "birefringence_at_589_nm": 0.135, "abbe_number": 16, "onset_of_direct_absorption_at_1_per_μm_eV": 3.42, "onset_above_band_gap_eV": 0.02, "onset_of_direct_absorption_at_10_per_μm_eV": 3.56, "direct_absorption_at_589_nm_per_μm": 0, "efficiency_of_an_ideal_solar_cell_0.5_μm_thick_by_direct_absorption_percent": 1.6}, "structure": {"cell": {"a": 5.096, "c": 14.015}, "sites": [["Ni", "3a", 0, 0, 0], ["Mn", "3a", 0, 0, 0.2896], ["Ti", "3a", 0, 0, 0.5016], ["Ti", "3a", 0, 0, 0.7933], ["O", "9b", 0.0132, 0.3169, 0.4046], ["O", "9b", 0.0505, 0.6993, 0.562]], "relaxed_in": "r²SCAN+U (U = 2.4 eV on Ni, 1.7 eV on Mn and 1.4 eV on Ti)", "starting_structure": "a calculated one from the Alexandria database"}, "ground_state": {"method": "r²SCAN+U", "program": "dft", "energy_above_hull_meV_per_atom": 4, "magnetic_order": "antiferromagnetic"}, "notes_on_the_results": {"notes": ["Every transition is moved up by 0.94 eV, which makes the least direct gap 3.42 eV, as in HSE06. That is also its band gap, to within 0.02 eV.", "The transition across r²SCAN+U's least direct gap is forbidden or nearly so: its Kane energy 2|p|²/m is under 0.01 eV. No transition at that point up to 3.0 eV higher has a mean Kane energy of 1 eV.", "Up to 10 eV, the mean ε₂, smoothed by 0.1 eV, has peaks of 3.0 at 3.7 eV, 5.3 at 6.3 eV and 6.7 at 8.4 eV."]}, "run_times": {"this_property": ["HSE06 single point with band energies (20 atoms, 32 k-points, bands at 1 k-point, spin-polarised): 37 s on 16 vCPUs (AMD EPYC).", "r²SCAN+U single point with independent-particle optics (20 atoms, 256 k-points, 184 bands, k·p interpolation between the k-points, spin-polarised): 78 s on 16 vCPUs (AMD EPYC).", "r²SCAN+U single point with independent-particle optics (20 atoms, 256 k-points, 1 k-point for the optics, 67 empty bands, spin-polarised): 49 s on 16 vCPUs (AMD EPYC).", "Together these used 44 vCPU-minutes."]}}